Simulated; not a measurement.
{"formula": "Y2ZnAl", "space_group": "Fm-3m", "property": "optical response and colour of a metal", "method": {"name": "r²SCAN", "program": "dft", "known_error": "In our tests on 21 metals, its reflectance near 633 nm missed the measured one by 4 percentage points in the median, but by 19 to 28 in copper, TiN and AuAl₂, and in an earlier test by 38 in VN."}, "notes": ["The spectrum is that of independent particles, without local fields or spin–orbit coupling. The free electrons' damping isn't calculated, but taken as 0.1 eV. The transitions between bands are smeared by 0.1 eV, and their lifetimes, which would smooth peaks and dips, are left out.", "A reflectance is a flat surface's at normal incidence, and the colour is that of its mirror reflection in daylight. They and ε are means over polarisations. The film is free-standing and has that mean ε, and the sunlight is AM1.5G. The sphere is far smaller than the wavelength, and a value for a range is a mean over photon energy.", "The lowest plasmon is taken as the first energy at which ε₁ rises through zero with an ε₂ under 2, or under 5 if that zero is sharp. The strongest peak of energy loss can lie far higher. Over 8 eV ε₁ often grazes zero, so the plasmon can be many eV wide, and another zero could have counted. Its energy hasn't been tested against measurement."], "structure": {"cell": {"a": 7.181}, "sites": [["Y", "8c", 0.25, 0.25, 0.25], ["Zn", "4a", 0, 0, 0], ["Al", "4b", 0.5, 0.5, 0.5]], "relaxed_in": "r²SCAN", "starting_structure": "a calculated one from the Open Quantum Materials Database"}, "values": {"unscreened_plasma_energy_of_free_electrons_eV": 3.51, "lowest_plasmon_eV": 13.01, "interband_onset_eV": null, "reflectance_percent": {"450 nm": 54, "550 nm": 56, "633 nm": 54, "650 nm": 54}, "permittivity_at_633_nm": {"ε1": 4.3, "ε2": 25}, "interband_ε2": {"0.5 eV": 30, "0.75 eV": 6.9, "1 eV": 7.1, "1.25 eV": 28, "1.5 eV": 32, "2 eV": 25, "3 eV": 17, "5 eV": 4.2}, "colour_CIELAB": {"L*": 79, "a*": 0, "b*": 1, "C*": 1}, "sunlight_absorbed_by_an_opaque_piece_percent": 46, "daylight_through_a_10_nm_film_percent": 20, "absorption_of_a_small_sphere_in_water_um2_per_um3": {"400 to 700 nm": 13, "700 to 1350 nm": 3.3}, "mean_interband_ε2_from_800_to_2500_nm": 19}, "ground_state": {"method": "r²SCAN", "program": "dft", "energy_above_hull_meV_per_atom": 5, "magnetic_order": "none"}, "notes_on_the_results": {"notes": ["The mean ε₁ first rises through zero at 0.77 eV, but with an ε₂ of 8.9 that is too damped to count as a plasmon. The lowest zero that is sharp, or has little loss, is the plasmon at 13.01 eV.", "Up to 8 eV, the mean ε₂ of the transitions between bands has local peaks of 30 at 0.5 eV, 33 at 1.4 eV and 6.7 at 6.7 eV. It is already over 1 at 0.3 eV, the lowest energy that is looked at, so no onset is given. A clear window, in which it stays under 1 just above the plasmon, is looked for only where the plasmon lies under 5 eV.", "Between 0.5 and 5 eV, a small sphere of it in water absorbs with its most prominent peak at 0.76 eV, where its cross-section for each volume is 8.3 μm² per μm³ and ε is −1.2 + 9.3i. By 5 eV that cross-section has risen further, to 123. The sphere's plasmon needs ε₁ near −3.5 and a small ε₂."]}, "run_times": {"this_property": ["r²SCAN single point with independent-particle optics (4 atoms, 9×9×9 k-mesh, 37 empty bands): 71 s on 4 vCPUs (AMD EPYC)."]}}